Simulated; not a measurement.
{"material": "amorphous Zn₆₁Sn₁₉In₁₁Ga₉ oxide", "family": "amorphous oxide semiconductors", "design": {"base": "Zn", "second": "In", "second_percent": 11, "third": "Ga", "third_percent": 9, "fourth": "Sn", "fourth_percent": 19}, "nominal_atomic_percent": {"Ga": 3.93, "In": 4.8, "O": 56.33, "Sn": 8.3, "Zn": 26.64}, "method": "The learned potential PET-MAD-S 1.6 cooled 6 melts of about 100 atoms (starting temperature 2300 to 3200 K) at 63 to 160 K/ps, with its pressure corrected to DFT's, to 45% of their starting temperature, and then to 300 K in a few ps. r²SCAN+rVV10 then relaxed each glass's atoms and volume at 0 K. Springs kept the hot anions from pairing. So fast a quench leaves more disorder than a real glass has, and the composition may really crystallise or unmix. VASP then calculated the cells in r²SCAN+rVV10 at one k-point, without spin. A cell counts as relaxed if no force is over 0.15 eV/Å. A learned potential proposes how the ions follow a strain or a field, and directions in which it slides are pinned. That can leave one cell's modulus a fifth too high. The moduli are Voigt's averages, an upper bound. Neighbours are counted within 1.32 times the cation's usual distance to its three nearest anions, and their means are over the cations. The mean bond length averages each kind of bond's median. The formation energy is from the elements' crystals and molecules, whose runs had their own cutoff and k-meshes, with no correction. The electrons' responses are plain r²SCAN's. ε∞ is from our DFT code, by perturbation theory on a 3×3×3 mesh, with the cells as VASP had relaxed them. The ions' part of κ is VASP's, with Born charges from a finite field at one k-point. The spectrum is VASP's, of independent electrons on a 3×3×3 mesh, with the empty bands raised by HSE06's shift. Tauc's line is fitted where α is 30,000 to 200,000 per cm, and no gap is given where it ends well below the cells' lowest transitions. The index is at 633 nm, from our DFT code's ε∞, with that spectrum's dispersion.", "check_against_measurements": {"summary": "Against measurements on dense films and bulk glasses of oxides and oxynitrides, this method's mean error, and its root-mean-square error in a change, were: density 1% low and 5% (45 cases); Young's modulus 18% low and 21% (29 cases); index 1% high and 3% (34 cases); dielectric constant κ 3% low and 37% (76 cases); Tauc gap 13% low and 23% (31 cases, and 1 with no value). Over amorphous materials of all sorts, they were 1% high and 2% for 50 bond lengths, and 1% high and 13% for 53 coordination numbers. No formation energy or thermal conductivity was compared. Those cases had ε∞ from VASP's finite field at one k-point, so the index and κ with our DFT code's ε∞ haven't been compared with measurements.", "properties": {"density": {"bar": "met", "least_change_taken_as_resolved": "12%"}, "Young's modulus": {"bar": "missed, with an error in a change of 21% (23% among films), against a bar of 11% and 64% for predicting no change", "least_change_taken_as_resolved": "26%"}, "refractive index": {"bar": "missed, with an error in a change of 4.1% among films, against a bar of 3.5% and 19% for predicting no change", "least_change_taken_as_resolved": "7%"}, "dielectric constant κ": {"bar": "missed, with an error in a change of 37% (45% among films), against a bar of 15% and 90% for predicting no change", "least_change_taken_as_resolved": "57%"}, "mean bond length": {"bar": "missed, with an error in a change of 2.7% among films, against a bar of 2% and 22% for predicting no change", "least_change_taken_as_resolved": "4%"}, "mean coordination number": {"bar": "missed, with an error in a change of 13% (15% among films), against a bar of 10% and 69% for predicting no change", "least_change_taken_as_resolved": "17%"}}}, "density_g_per_cm3": {"mean": 5.979, "standard_error": 0.065, "cells": 6}, "youngs_modulus_gpa": {"mean": 106.982, "standard_error": 3.643, "cells": 6}, "refractive_index": {"mean": 2.107, "standard_error": 0.018, "cells": 4}, "static_dielectric_constant": {"mean": 13.125, "standard_error": 0.999, "cells": 4}, "mean_coordination": {"mean": 4.744, "standard_error": 0.052, "cells": 6}, "mean_bond_length_angstrom": {"mean": 2.023, "standard_error": 0.003, "cells": 6}, "formation_energy_ev_per_atom": {"mean": -1.674, "standard_error": 0.006, "cells": 6}, "reuss_lower_bound_on_youngs_modulus_gpa": 98.867, "neighbours": {"Ga": {"O": {"number": 4.565, "median_distance_angstrom": 1.899}}, "In": {"O": {"number": 5.724, "median_distance_angstrom": 2.171}}, "O": {"Ga": {"number": 0.311, "median_distance_angstrom": 1.899}, "In": {"number": 0.491, "median_distance_angstrom": 2.171}, "Sn": {"number": 0.837, "median_distance_angstrom": 2.058}, "Zn": {"number": 2.038, "median_distance_angstrom": 1.992}}, "Sn": {"O": {"number": 5.66, "median_distance_angstrom": 2.058}}, "Zn": {"O": {"number": 4.306, "median_distance_angstrom": 1.992}}}, "notes_on_the_results": {"remarks": ["2 of the 6 melts showed Bragg peaks at first, and ended amorphous only when cooled again, faster.", "HSE06's highest filled and lowest empty levels at Γ, which may be a defect's, lie 2.35, 2.12, 2.50, 2.55 eV apart in the cells. It puts the six levels on each side of the gap 1.23 eV further apart, on average, than r²SCAN does.", "No Tauc gap is given, since the fitted line ends below the cells' lowest transitions.", "The cells' own indices are 2.109, 2.153, 2.065, 2.100, and those cells' mean density is 5.924 g/cm³."]}, "run_times": ["r²SCAN response to a field in our DFT code, 4 runs (96 to 103 atoms): 27 to 35 s each on one H100."]}